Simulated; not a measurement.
{"formula": "VCr8", "space_group": "I4/mmm", "property": "magnetic moments under pressure", "method": {"name": "r²SCAN, from cells of slightly less and more volume with the shape and atoms relaxed, at 0 K", "program": "dft", "known_error": "In our tests of r²SCAN on three strongly magnetic metals, the net moment's fall with pressure was within 12% of the measured one in two of them, but three times too small in YFe₂, and in 29 crystals whose d ln m/d ln V was 1 or more, another meta-GGA found no magnetic order in half, and typically differed by a factor of two in the rest."}, "notes": ["r²SCAN can give V, Cr or Mn moments that are too large, or that the real metal lacks, and may then make it far too soft. In one test, on ten metals in which a third or more of the atoms were of those elements and had at least 1 μB, three bulk moduli were 24 to 43% below the measured ones, and the rest within 18%.", "The remaining notes are on the crystal's structure and ground state.", "r²SCAN puts the magnetic metals Cr, Fe and Co too low in energy beside many of their compounds, so one that has been made can seem unstable, most of all where that element is among its competing phases.", "r²SCAN can give a metal moments that are too large, or that the real one lacks, and can choose the wrong order."], "structure": {"cell": {"a": 8.895, "c": 2.945}, "sites": [["V", "2a", 0, 0, 0], ["Cr", "8h", 0.3325, 0.3325, 0], ["Cr", "8i", 0.3339, 0, 0]], "relaxed_in": "r²SCAN", "starting_structure": "a calculated one from the Alexandria database"}, "values": {"log_moment_slope_with_log_volume": 1.69, "hydrostatic_bulk_modulus_GPa": 117}, "ground_state": {"method": "r²SCAN", "program": "dft", "energy_above_hull_meV_per_atom": 6, "magnetic_order": "antiferromagnetic"}, "notes_on_the_results": {"notes": ["With 2% less and more volume (steps of 0.02 in ln V), and the shape and atoms relaxed, in the same magnetic order, the pressure changes by +2.45 and −2.24 GPa, which is a bulk modulus of 117 GPa. Each 1% of volume changes a by 0.34% and c by 0.31%.", "The integral of the spin density's size, which is 2.51 μB per atom, changes by −3.45% when squeezed and by +3.30% when stretched, so d ln m/d ln V is 1.69."]}, "run_times": {"this_property": ["r²SCAN relaxation in a fixed cell, 5 runs (18 atoms, 352 k-points, spin-polarised): from 21 s (1 step) to 30 s (3 steps) on 16 vCPUs, summing to 2.2 min."]}}